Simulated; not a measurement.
{"material": "Mo₀.₇₅W₀.₂₅S₂ on MoS₂", "family": "stacked monolayers of transition-metal dichalcogenides", "design": {"first": "MoS2", "second": "Mo0.75W0.25S2"}, "what": "The band offsets of one monolayer on another. The barrier for an electron is the second sheet's conduction edge less the first's, and for a hole the first's valence edge less the second's. Where a sheet's two faces are of different elements, the one named last faces the other sheet. A polar sheet's free structure may be given either way up. No sheet's stability was tested. Structures are Cartesian, in Å.", "method": "Each free sheet is relaxed in r²SCAN+rVV10 within its structure type, after a rough relaxation in PBEsol. Its band edges against the vacuum are HSE06's, with r²SCAN's shift by spin–orbit coupling. A slightly strained common cell, relaxed in r²SCAN+rVV10, adds the dipole that joining makes. It stands for a twisted or incommensurate stack, on which the spacing and binding depend. The sheets' mixing of states and screening of each other are left out, as are excitons, and an alloy is one ordered cell. All is in VASP, without spin polarisation.", "check_against_measurements": {"summary": "Five measured barriers for electrons, all between dichalcogenides of Mo, W or Pt, were missed by 0.07 eV on average, and the difference between two that share a sheet by 0.13 eV, against 0.29 for predicting no change. Three are differences of excitons' energies that neglect their binding, so are probably too small (Baranowski 2017, Catanzaro 2023, Zhao 2024), one is converted from a valence offset (Li 2021, with Goryca 2019's gaps), and the only one from tunnelling spectra was missed by 0.26 eV (Zhang 2025). No polar sheet, no sheet of Zr, Hf or Pd, and no gap or binding energy was checked.", "properties": {"barrier for electrons": {"bar": "missed, with only five measured junctions and four independent changes, where it asks for six of each (their error in a change was 0.13 eV, against 0.29 for predicting none)", "least_change_taken_as_resolved": "0.3 eV"}}, "failed": {"barrier for holes": "an error in a change of 1.12 eV, against a bar of 0.35 and 1.07 for predicting no change, mostly through three doubtful measurements among nine"}}, "caution": "Some of these results are doubtful; see the notes after them.", "first": {"name": "MoS2", "formula": "MoS2", "structure_type": "trigonal prisms, like MoS₂", "edges_against_the_facing_vacuum_eV": {"r2SCAN": {"valence": -6.111, "conduction": -4.344}, "HSE06": {"valence": -6.361, "conduction": -4.207}, "HSE06_with_spin_orbit_shift": {"valence": -6.286, "conduction": -4.212}}, "edges_in_this_cell's_zone": ["K", "K"], "gap_eV": 2.074, "least_direct_gap_eV": 2.074, "vacuum_rise_from_far_to_facing_side_eV": 0.0, "before_relaxing": {"symbols": ["S", "Mo", "S"], "cell": [[3.1571, 0.0, 0.0], [-1.57855, 2.734129, 0.0], [0.0, 0.0, 17.153204]], "positions": [[-0.0, 1.822753, 7.0], [0.0, 0.0, 8.576602], [-0.0, 1.822753, 10.153204]]}, "relaxed": {"symbols": ["S", "Mo", "S"], "cell": [[3.174149, 0.0, 0.0], [-1.587075, 2.748894, 0.0], [0.0, 0.0, 17.111484]], "positions": [[-0.0, 1.832596, 7.0], [-0.0, 0.0, 8.555742], [-0.0, 1.832596, 10.111484]]}}, "second": {"name": "Mo0.75W0.25S2", "formula": "Mo3WS8", "structure_type": "trigonal prisms, with the metals ordered in a 2×2 cell", "edges_against_the_facing_vacuum_eV": {"r2SCAN": {"valence": -6.063, "conduction": -4.268}, "HSE06": {"valence": -6.303, "conduction": -4.122}, "HSE06_with_spin_orbit_shift": {"valence": -6.196, "conduction": -4.132}}, "edges_in_this_cell's_zone": ["K", "K"], "gap_eV": 2.064, "least_direct_gap_eV": 2.064, "vacuum_rise_from_far_to_facing_side_eV": 0.0, "before_relaxing": {"symbols": ["S", "Mo", "S", "S", "Mo", "S", "S", "Mo", "S", "S", "W", "S"], "cell": [[6.3142, 0.0, 0.0], [-3.1571, 5.468258, 0.0], [0.0, 0.0, 17.153204]], "positions": [[-0.0, 1.822753, 7.0], [0.0, 0.0, 8.576602], [-0.0, 1.822753, 10.153204], [-1.57855, 4.556881, 7.0], [-1.57855, 2.734129, 8.576602], [-1.57855, 4.556881, 10.153204], [3.1571, 1.822753, 7.0], [3.1571, 0.0, 8.576602], [3.1571, 1.822753, 10.153204], [1.57855, 4.556881, 7.0], [1.57855, 2.734129, 8.576602], [1.57855, 4.556881, 10.153204]]}, "relaxed": {"symbols": ["S", "Mo", "S", "S", "Mo", "S", "S", "Mo", "S", "S", "W", "S"], "cell": [[6.349669, 0.0, 0.0], [-3.174834, 5.498974, 0.0], [0.0, 0.0, 17.115936]], "positions": [[0.002438, 1.834399, 7.001207], [-3.170105, 5.496244, 8.557968], [0.002438, 1.834399, 10.114729], [-1.587417, 4.582479, 7.0], [-1.587417, 2.754948, 8.557968], [-1.587417, 4.582479, 10.115936], [3.172396, 1.834399, 7.001207], [-0.00473, 5.496244, 8.557968], [3.172396, 1.834399, 10.114729], [1.587417, 4.579663, 7.001207], [1.587417, 2.749487, 8.557968], [1.587417, 4.579663, 10.114729]]}}, "alignment": "type II, with electrons in MoS₂ and holes in Mo₀.₇₅W₀.₂₅S₂, 1.98 eV apart", "barriers_from_first_into_second_eV": {"electron": 0.083, "hole": -0.092}, "stack": {"principal_strains": [[-0.0193, -0.0193], [0.0205, 0.0205]], "spacing_A": 3.404, "rigid_binding_meV_per_A2": 17.75, "rise_of_second_sheet_by_the_dipole_eV": 0.003, "before_relaxing": {"symbols": ["S", "Mo", "S", "S", "Mo", "S", "S", "Mo", "S", "S", "Mo", "S", "S", "Mo", "S", "S", "Mo", "S", "S", "Mo", "S", "S", "Mo", "S", "S", "Mo", "S", "S", "Mo", "S", "S", "Mo", "S", "S", "Mo", "S", "S", "Mo", "S", "S", "Mo", "S", "S", "Mo", "S", "S", "Mo", "S", "S", "W", "S", "S", "Mo", "S", "S", "Mo", "S", "S", "Mo", "S", "S", "W", "S", "S", "Mo", "S", "S", "Mo", "S", "S", "Mo", "S", "S", "W", "S"], "cell": [[11.223476, 0.0, 0.0], [-5.611739, 9.719814, 0.0], [0.0, 0.0, 23.62942]], "positions": [[-1.295017, 7.726005, 7.0], [-2.590034, 8.972136, 8.555742], [-1.295017, 7.726005, 10.111484], [1.726688, 6.978327, 7.0], [0.431671, 8.224458, 8.555742], [1.726688, 6.978327, 10.111484], [4.748393, 6.230649, 7.0], [3.453377, 7.47678, 8.555742], [4.748393, 6.230649, 10.111484], [7.770098, 5.482972, 7.0], [6.475082, 6.729102, 8.555742], [7.770098, 5.482972, 10.111484], [-0.431673, 4.735294, 7.0], [-1.726689, 5.981424, 8.555742], [-0.431673, 4.735294, 10.111484], [2.590032, 3.987616, 7.0], [1.295016, 5.233746, 8.555742], [2.590032, 3.987616, 10.111484], [5.611737, 3.239938, 7.0], [4.316721, 4.486068, 8.555742], [5.611737, 3.239938, 10.111484], [8.633442, 2.49226, 7.0], [7.338426, 3.73839, 8.555742], [8.633442, 2.49226, 10.111484], [0.431672, 1.744582, 7.0], [-0.863345, 2.990712, 8.555742], [0.431672, 1.744582, 10.111484], [3.453377, 0.996904, 7.0], [2.158361, 2.243034, 8.555742], [3.453377, 0.996904, 10.111484], [6.475082, 0.249226, 7.0], [5.180066, 1.495356, 8.555742], [6.475082, 0.249226, 10.111484], [3.885048, 9.221361, 7.0], [8.201771, 0.747678, 8.555742], [3.885048, 9.221361, 10.111484], [-4.316722, 8.473683, 7.0], [0.0, 0.0, 8.555742], [-4.316722, 8.473683, 10.111484], [4.983575, 1.789969, 16.628213], [0.307213, 6.654701, 15.071452], [4.983575, 1.789969, 13.514691], [-0.625291, 8.269844, 16.62942], [0.307213, 9.884987, 15.071452], [-0.625291, 8.269844, 13.513484], [2.182016, 3.407449, 16.628213], [-2.490296, 8.269844, 15.071452], [2.182016, 3.407449, 13.514691], [2.182016, 0.172488, 16.628213], [3.115869, 1.789969, 15.071452], [2.182016, 0.172488, 13.514691], [-0.628163, 5.029907, 16.628213], [0.307214, 0.174826, 15.071452], [-0.628163, 5.029907, 13.514691], [-0.62529, 1.789968, 16.62942], [0.307213, 3.405111, 15.071452], [-0.62529, 1.789968, 13.513484], [-3.429722, 6.647387, 16.628213], [8.73318, 1.789968, 15.071452], [-3.429722, 6.647387, 13.514691], [7.793754, 3.412426, 16.628213], [-2.495869, 5.029907, 15.071452], [7.793754, 3.412426, 13.514691], [4.983575, 8.269844, 16.628213], [5.918951, 3.414764, 15.071452], [4.983575, 8.269844, 13.514691], [4.986448, 5.029906, 16.62942], [5.918951, 6.645049, 15.071452], [4.986448, 5.029906, 13.513484], [2.182015, 9.887325, 16.628213], [3.121442, 5.029906, 15.071452], [2.182015, 9.887325, 13.514691], [2.182016, 6.652363, 16.628213], [3.115869, 8.269844, 15.071452], [2.182016, 6.652363, 13.514691]]}, "relaxed": {"symbols": ["S", "Mo", "S", "S", "Mo", "S", "S", "Mo", "S", "S", "Mo", "S", "S", "Mo", "S", "S", "Mo", "S", "S", "Mo", "S", "S", "Mo", "S", "S", "Mo", "S", "S", "Mo", "S", "S", "Mo", "S", "S", "Mo", "S", "S", "Mo", "S", "S", "Mo", "S", "S", "Mo", "S", "S", "Mo", "S", "S", "W", "S", "S", "Mo", "S", "S", "Mo", "S", "S", "Mo", "S", "S", "W", "S", "S", "Mo", "S", "S", "Mo", "S", "S", "Mo", "S", "S", "W", "S"], "cell": [[11.223476, 0.0, 0.0], [-5.611739, 9.719814, 0.0], [0.0, 0.0, 23.633524]], "positions": [[-1.295095, 7.725076, 7.000376], [-2.590696, 8.972323, 8.577535], [-1.296627, 7.724476, 10.151454], [1.725688, 6.978642, 7.000153], [0.430307, 8.224946, 8.576147], [1.723738, 6.979414, 10.148931], [4.748476, 6.230757, 7.001206], [3.453129, 7.477366, 8.576856], [4.747252, 6.232278, 10.15444], [7.770098, 5.483023, 7.001178], [6.475204, 6.729094, 8.57806], [7.769935, 5.479898, 10.154464], [-0.431049, 4.735847, 7.0], [-1.727311, 5.980753, 8.575957], [-0.431378, 4.733548, 10.147353], [2.589928, 3.987729, 7.000829], [1.295203, 5.234025, 8.574913], [2.592023, 3.989978, 10.150601], [5.611691, 3.23999, 7.000393], [4.317744, 4.486773, 8.577346], [5.612481, 3.24033, 10.15724], [8.633364, 2.492052, 7.001223], [7.338551, 3.737597, 8.577868], [8.634514, 2.490637, 10.155098], [0.43086, 1.743857, 7.000543], [-0.863057, 2.989537, 8.576058], [0.434924, 1.744817, 10.152953], [3.453141, 0.996964, 7.001316], [2.158985, 2.243331, 8.576957], [3.45448, 0.997547, 10.155871], [6.474885, 0.24909, 7.00127], [5.179814, 1.495905, 8.578099], [6.472826, 0.249561, 10.155853], [3.885894, 9.220896, 7.000751], [8.201212, 0.747199, 8.577665], [3.883466, 9.222987, 10.155327], [-4.316985, 8.474615, 7.000797], [1e-06, -0.000272, 8.57819], [-4.317302, 8.47282, 10.156118], [4.981396, 1.79003, 16.631235], [0.306947, 6.656364, 15.096146], [4.982292, 1.789345, 13.555225], [-0.625357, 8.269586, 16.633524], [5.919053, 0.164323, 15.095308], [-0.622151, 8.272469, 13.557368], [2.183409, 3.405767, 16.631556], [-2.488741, 8.27024, 15.094587], [2.181437, 3.402825, 13.560565], [2.183463, 0.174529, 16.630647], [3.116437, 1.789323, 15.094195], [2.182956, 0.174716, 13.556138], [-0.630296, 5.029885, 16.632006], [0.306358, 0.175904, 15.094043], [-0.631319, 5.031656, 13.562842], [-0.625203, 1.789887, 16.633392], [0.305912, 3.403517, 15.095718], [-0.628908, 1.79036, 13.556087], [-3.428289, 6.645733, 16.631225], [8.734166, 1.790457, 15.095132], [-3.42818, 6.64768, 13.55745], [7.795301, 3.414678, 16.630798], [-2.49638, 5.030592, 15.094638], [7.792724, 3.415485, 13.556295], [4.981378, 8.269946, 16.631246], [5.917922, 3.415667, 15.09531], [4.982281, 8.26873, 13.555978], [4.986271, 5.029928, 16.633333], [5.918128, 6.643708, 15.094152], [4.986972, 5.026963, 13.555062], [7.795379, 0.16578, 16.631227], [3.123084, 5.02903, 15.09571], [7.795969, 0.166296, 13.556257], [2.183474, 6.65451, 16.631188], [3.116956, 8.27023, 15.094067], [2.185646, 6.652161, 13.56177]]}}, "notes_on_the_results": {"warnings": ["One barrier is too near zero for this method to settle the type of alignment."]}, "run_times": ["r²SCAN+rVV10 relaxation of a free sheet in VASP, on 10×10 k-points (3 atoms): 214 s on 16 vCPUs (AMD EPYC).", "r²SCAN and HSE06 bands of a free sheet in VASP, on 18×18 k-points (3 atoms): 207 s on 16 vCPUs (AMD EPYC).", "r²SCAN bands of a free sheet with spin–orbit coupling in VASP, on 36×36 k-points (3 atoms): 238 s on 16 vCPUs (AMD EPYC).", "r²SCAN+rVV10 relaxation of a free sheet in VASP, on 5×5 k-points (12 atoms): 1,232 s on 16 vCPUs (AMD EPYC).", "r²SCAN and HSE06 bands of a free sheet in VASP, on 6×6 k-points (12 atoms): 206 s on 60 vCPUs (Intel Xeon).", "r²SCAN bands of a free sheet with spin–orbit coupling in VASP, on 6×6 k-points (12 atoms): 203 s on 60 vCPUs (Intel Xeon).", "r²SCAN+rVV10 search for the stack's spacing in VASP, on 2×2 k-points (75 atoms): 978 s on 16 vCPUs (Intel Xeon).", "r²SCAN+rVV10 relaxation of the stack in VASP, on 2×2 k-points (75 atoms): 2,493 s on 16 vCPUs (AMD EPYC).", "r²SCAN+rVV10 energy and dipole of the stack in VASP, on 2×2 k-points (75 atoms): 865 s on 16 vCPUs (AMD EPYC).", "r²SCAN+rVV10 energy and dipole of the stack's lower sheet in VASP, on 2×2 k-points (39 atoms): 562 s on 16 vCPUs (AMD EPYC).", "r²SCAN+rVV10 energy and dipole of the stack's upper sheet in VASP, on 2×2 k-points (36 atoms): 791 s on 16 vCPUs (AMD EPYC)."]}